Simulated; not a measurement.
{"what": "The least recoil energy that knocks F off a surface, as in sputtering and in the ion step of plasma atomic layer etching", "surface": "fluorinated α-Al₂O₃(0001), with 15.3 bridging F per nm²", "kick": "It's given to the F atom, along the outward normal.", "series": "Other records change the material, its ending, the modifier, its coverage, the kicked atoms or the angle.", "method": "Born–Oppenheimer molecular dynamics in plane-wave PAW DFT, with r²SCAN in VASP, a cutoff of 400 eV and no dipole correction. It has Γ alone, Gaussian smearing of 0.08 eV, whose free energy it follows, and the PAW files Al, F and O.", "search": "The kicked atoms are given one common velocity, and the rest start still, at 0 K. Velocity Verlet moves them on VASP's forces, with no thermostat and a time step that keeps each move under about 0.1 Å. As bonds stretch, the electrons are solved again from spin-polarised starts, and a lower state is taken. A trial near the threshold then goes back to about where that state became the lower. The energy that it still gains is added to the outward motion of the kicked atoms and their ligands. A trial ends once the leading atom has turned back, or has come clear, with whatever it carries, by 2.5 Å more than the covalent radii's sum and at least 4 Å, or by 0.8 Å less once it's over the whole slab and pulled by under 0.2 eV/Å. One that does neither in 1.6 ps or 700 steps, or that nears the slab's next image, counts as not leaving. One that is clear counts as leaving if it has energy to spare. That is its kinetic energy along the normal, less the binding that remains and the numerical drift of the total energy, of which a hot molecule, or one with atoms that weren't kicked, is charged only its rise's share. The binding comes from the slab and the fragment calculated apart, each neutral and as it stands. Kicks are tried until one that takes it off and one that doesn't lie within 6%. That assumes that a stronger kick never does less, which can fail where the atom runs into others or can take them with it. Where that seemed likely, a weaker kick was tried too.", "limits": "This is one site and one direction, and counts only the first flight. What leaves is taken to be neutral, and the electrons stay in their lowest state that was found. Their total spin is free to change, which a real flight may be too quick for, and would then cost more. There are no vibrations, which would spread the threshold, and no spin–orbit coupling, which would lower it for a heavy open-shell atom. It isn't the ion energy at which sputtering begins, since an ion passes on only part of its energy, and that has to be turned outwards.", "check_against_measurements": "Three thresholds in r²SCAN were checked against electron-beam damage. A threshold's largest part is the energy to free an atom, which was checked by 24 elements' cohesive energies, without zero-point or spin–orbit terms. In r²SCAN those are a mean of 0.36 eV (6%) off, and the differences between elements 0.51 eV (25%), of which 94% have the right sign. The three thresholds meet the marks that were set beforehand, and those differences miss theirs, of 20%. Neither check has a surface of this sort, so it's unchecked.", "slab": "Al₄₂F₄₂O₄₂, over 137 Å². The slab was cut from the bulk crystal, with 4 Al–O₃–Al layers, of which the lowest is held. Each outer Al and its three O were replaced by three F. Its back has the same ending, which is held too. Its lattice is r²SCAN+rVV10's, from our DFT code. Its free atoms were relaxed in r²SCAN in VASP, to a largest force of 0.02 eV/Å.", "threshold_in_r²SCAN": {"eV": 9.23, "between_eV": [8.869, 9.357], "found": "where the spare energy vanishes, by interpolation", "the_F_leaves_just_above_it_as": "F", "ratio_to_the_frozen_removal_energy": 1.18}, "the_kicked_atoms": {"about": "In r²SCAN, before the kick. Bonds are judged by distance, up to 1.25 times the covalent radii's sum, but none is counted between a compound's cations, and only one for an H on a non-metal. Bader's charges scatter by about 0.1 e between like atoms.", "kicked_mass_Da": 19.0, "depth_of_the_F_under_the_highest_atom_Å": 0.0, "bonds_to_the_rest_Å": {"F–Al": [1.76, 1.84]}, "Bader_charges_e": {"the_kicked_F": -0.86, "mean_of_the_atoms_that_hold_it": {"Al": 2.52}}, "the_slab's_gap_on_these_k_points_eV": 7.76}, "frozen_removal_energy": {"about": "The energy to take the kicked atoms far away with every atom frozen, theirs and the slab's, as single points on the r²SCAN structure. The slab and the free atoms are each neutral, and each the lowest that a few starting spins led to. The other methods start from r²SCAN's electronic states, and only rVV10 has long-range dispersion. Nothing relaxes, so it's more than a desorption energy.", "eV": {"r²SCAN": 7.85, "r²SCAN+rVV10": 7.93, "PBEsol": 7.97, "RPBE": 7.18, "HSE06": 7.55}, "the_methods": "agree that it costs energy", "spread_eV": 0.79, "spread_%_of_r²SCAN's": 10.1, "moments_in_r²SCAN_μB": {"free F": 1, "the slab that is left": 1.0}}, "trials_in_r²SCAN": [{"kick_eV": 8.869, "outcome": "F comes clear, but would fall back", "after_fs": 81, "steps_calculated": 44, "highest_rise_Å": 3.72, "kinetic_energy_along_the_normal_eV": 0.54, "binding_that_remains_eV": 0.94, "spare_eV": -0.45, "gained_by_changes_of_spin_state_eV": 0.01, "drift_of_the_total_energy_%_of_the_kick": 0.5}, {"kick_eV": 9.357, "outcome": "F leaves", "after_fs": 66, "steps_calculated": 42, "highest_rise_Å": 3.64, "kinetic_energy_along_the_normal_eV": 1.11, "binding_that_remains_eV": 0.89, "spare_eV": 0.17, "gained_by_changes_of_spin_state_eV": 0.01, "drift_of_the_total_energy_%_of_the_kick": 0.5}, {"kick_eV": 9.872, "outcome": "F leaves", "after_fs": 58, "steps_calculated": 41, "highest_rise_Å": 3.59, "kinetic_energy_along_the_normal_eV": 1.7, "binding_that_remains_eV": 0.94, "spare_eV": 0.7, "gained_by_changes_of_spin_state_eV": 0.01, "drift_of_the_total_energy_%_of_the_kick": 0.7}, {"kick_eV": 11.29, "outcome": "F leaves", "after_fs": 47, "steps_calculated": 40, "highest_rise_Å": 3.54, "kinetic_energy_along_the_normal_eV": 3.23, "binding_that_remains_eV": 1.08, "spare_eV": 2.09, "gained_by_changes_of_spin_state_eV": 0.03, "drift_of_the_total_energy_%_of_the_kick": 0.5}], "the_slowest_flight_that_left": {"about": "In r²SCAN, after the kick of 9.357 eV. The rise, the kinetic energy and the pull are along the normal, for the centre of mass of the kicked atoms with any ligands that hung on them, less any that have broken away. Their moment is that within the PAW spheres, which hold only part of it.", "columns": ["fs", "rise_Å", "kinetic_energy_eV", "the_cell's_potential_energy_eV", "pull_back_eV_per_Å", "moment_μB"], "rows": [[5.65, 0.54, 8.09, 1.27, 3.83, 0.0], [11.98, 1.07, 5.95, 3.26, 3.91, 0.0], [18.1, 1.51, 4.37, 4.66, 3.18, 0.0], [26.81, 2.03, 2.92, 6.01, 2.35, 0.0], [37.33, 2.55, 1.96, 6.93, 1.42, 0.28], [49.78, 3.06, 1.41, 7.47, 0.76, 0.41], [63.84, 3.56, 1.14, 7.74, 0.37, 0.49]], "hardest_pull_eV_per_Å": 4.12, "at_a_rise_of_Å": 0.8, "as_F_comes_clear": {"angle_from_the_normal_deg": 22, "kinetic_energy_of_its_sideways_motion_eV": 0.17, "kinetic_energy_of_the_slab_eV": 0.36, "largest_move_of_an_atom_of_the_slab_Å": 0.25}}, "least_energy_of_a_particle_that_could_give_the_kick": {"about": "By the kinematics of one elastic head-on collision, from the r²SCAN threshold. They hold only for one direct hit from behind the atom, as by an electron that has crossed a thin foil, and aren't thresholds for a plasma's ions.", "an_ion_eV": {"He": 16.0, "Ne": 9.23, "Ar": 10.6, "Kr": 15.3, "Xe": 20.9}, "an_electron_keV": 74.5}, "tests_of_the_method": {"The frozen removal energy in r²SCAN on a shifted 2×2 mesh": {"eV": 7.85, "difference_eV": 0.0, "difference_%": 0.0}, "The frozen removal energy in r²SCAN with harder or semicore PAW files at 600 eV": {"eV": 7.83, "difference_eV": -0.01, "difference_%": -0.2}}, "structure": {"about": "In Å, with atoms counted from 0.", "cell": [[12.576, 0.0, 0.0], [-6.288, 10.891, 0.0], [0.0, 0.0, 20.3]], "symbols": ["F", "F", "F", "F", "F", "F", "F", "F", "F", "F", "F", "F", "F", "F", "F", "F", "F", "F", "F", "F", "F", "Al", "Al", "Al", "Al", "Al", "Al", "Al", "Al", "Al", "Al", "Al", "Al", "Al", "Al", "O", "O", "O", "O", "O", "O", "O", "O", "O", "O", "O", "O", "O", "O", "O", "O", "O", "O", "O", "O", "O", "Al", "Al", "Al", "Al", "Al", "Al", "Al", "Al", "Al", "Al", "Al", "Al", "Al", "Al", "O", "O", "O", "O", "O", "O", "O", "O", "O", "O", "O", "O", "O", "O", "O", "O", "O", "O", "O", "O", "O", "Al", "Al", "Al", "Al", "Al", "Al", "Al", "Al", "Al", "Al", "Al", "Al", "Al", "Al", "F", "F", "F", "F", "F", "F", "F", "F", "F", "F", "F", "F", "F", "F", "F", "F", "F", "F", "F", "F", "F"], "positions": [[10.91, 0.64, 2.0], [2.077, 10.684, 2.0], [-0.618, 2.905, 2.0], [9.472, 2.679, 2.0], [0.489, 5.791, 2.0], [-2.563, 5.307, 2.0], [4.082, 8.903, 2.0], [4.981, 4.235, 2.0], [-1.516, 7.573, 2.0], [-4.002, 7.347, 2.0], [5.521, 6.863, 2.0], [2.975, 6.017, 2.0], [6.568, 9.129, 2.0], [-0.409, 10.459, 2.0], [1.928, 3.751, 2.0], [-3.462, 9.975, 2.0], [7.466, 4.461, 2.0], [6.419, 2.195, 2.001], [1.03, 8.419, 2.001], [3.873, 1.349, 2.001], [1.388, 1.123, 2.001], [3.594, 10.373, 2.824], [4.492, 5.705, 2.824], [0.001, 7.261, 2.824], [-4.49, 8.817, 2.824], [8.984, 4.149, 2.824], [5.391, 1.038, 2.824], [0.899, 2.593, 2.824], [10.78, 2.075, 3.151], [-2.694, 6.742, 3.152], [5.39, 8.298, 3.151], [1.798, 5.186, 3.152], [0.899, 9.854, 3.152], [2.696, 0.519, 3.151], [6.289, 3.631, 3.152], [4.215, 7.147, 4.065], [2.286, 2.112, 4.066], [7.873, 3.188, 4.066], [6.975, 7.856, 4.065], [9.605, 0.924, 4.065], [4.28, 0.077, 4.066], [-0.212, 1.632, 4.065], [-4.767, 10.259, 4.066], [-1.11, 6.3, 4.065], [2.483, 9.412, 4.065], [0.622, 4.035, 4.066], [-0.276, 8.703, 4.065], [5.114, 2.48, 4.065], [10.371, 3.668, 4.065], [4.981, 9.891, 4.065], [5.879, 5.224, 4.065], [6.778, 0.556, 4.066], [-3.103, 8.335, 4.065], [1.388, 6.78, 4.065], [8.707, 5.591, 4.065], [3.382, 4.744, 4.066], [8.085, 1.556, 4.882], [-0.898, 4.668, 4.882], [2.695, 7.779, 4.882], [3.594, 3.112, 4.882], [-1.796, 9.335, 4.882], [0.001, 0.0, 4.882], [7.187, 6.224, 4.882], [8.983, 4.149, 5.424], [0.001, 7.261, 5.425], [5.39, 1.038, 5.424], [0.899, 2.594, 5.424], [4.492, 5.705, 5.424], [3.594, 10.372, 5.424], [-4.491, 8.817, 5.424], [0.214, 5.628, 6.242], [-2.285, 5.15, 6.242], [1.112, 0.961, 6.242], [6.565, 9.448, 6.242], [2.972, 6.336, 6.242], [9.197, 2.517, 6.242], [-1.52, 7.892, 6.242], [5.799, 6.706, 6.242], [11.189, 0.483, 6.242], [-0.684, 10.296, 6.242], [3.87, 1.669, 6.242], [-0.622, 3.225, 6.242], [3.807, 8.74, 6.242], [1.308, 8.262, 6.242], [6.697, 2.039, 6.242], [2.206, 3.594, 6.242], [8.361, 0.113, 6.242], [-3.184, 9.818, 6.242], [4.706, 4.073, 6.242], [7.463, 4.781, 6.242], [8.299, 7.184, 6.242], [10.78, 2.075, 7.163], [1.797, 5.187, 7.163], [-2.694, 6.742, 7.163], [2.696, 0.519, 7.163], [5.391, 8.298, 7.164], [0.899, 9.854, 7.164], [6.289, 3.631, 7.163], [3.594, 3.112, 7.476], [-0.897, 4.668, 7.476], [2.695, 7.78, 7.476], [-1.796, 9.335, 7.476], [8.085, 1.556, 7.476], [0.001, 0.0, 7.475], [7.187, 6.223, 7.476], [3.107, 4.581, 8.311], [-1.926, 3.512, 8.31], [0.618, 4.355, 8.311], [-2.825, 8.179, 8.31], [2.565, 1.956, 8.31], [1.667, 6.624, 8.311], [-1.384, 6.137, 8.31], [-4.772, 10.578, 8.311], [9.601, 1.243, 8.31], [4.211, 7.467, 8.311], [5.26, 9.735, 8.31], [-0.281, 9.022, 8.311], [7.057, 0.4, 8.311], [-2.283, 10.804, 8.311], [-0.486, 1.469, 8.311], [2.209, 9.248, 8.311], [6.7, 7.692, 8.311], [5.109, 2.799, 8.311], [7.598, 3.025, 8.311], [8.702, 5.911, 8.31], [6.158, 5.068, 8.311]], "held_atoms": [0, 1, 2, 3, 4, 5, 6, 7, 8, 9, 10, 11, 12, 13, 14, 15, 16, 17, 18, 19, 20, 21, 22, 23, 24, 25, 26, 27], "kicked_atoms": [105], "direction_of_the_kick": [0, 0, 1], "moves_of_over_0.2_Å_by_the_end_of_the_trial_at_9.357_eV": {"Al 92": [-0.13, 0.11, -0.1], "Al 98": [0.0, -0.01, 0.25], "F 105": [0.04, -0.67, 3.65]}}, "run_times": ["r²SCAN relaxation in VASP (126 atoms): 277 s on 32 vCPUs (AMD EPYC).", "single point in VASP (r²SCAN), 10 runs (125 to 126 atoms): 96 to 704 s each on 32 vCPUs (AMD EPYC, Intel Xeon).", "single points of a free atom or molecule in VASP, in several spin states (r²SCAN), 2 runs (1 atoms): 45 to 84 s each on 16 vCPUs (AMD EPYC).", "a leg of a r²SCAN trajectory in VASP, 6 runs (126 atoms): 849 to 4,836 s each on 32 vCPUs (AMD EPYC, Intel Xeon).", "single points in VASP (r²SCAN, r²SCAN+rVV10, PBEsol, RPBE), 2 runs (125 to 126 atoms): 269 to 471 s each on 32 vCPUs (AMD EPYC).", "single points of a free atom or molecule in VASP, in several spin states (r²SCAN, r²SCAN+rVV10, PBEsol, RPBE) (1 atoms): 59 s on 16 vCPUs (AMD EPYC).", "r²SCAN single point in VASP, with Bader's charges by critic2 (126 atoms): 146 s on 32 vCPUs (AMD EPYC).", "single points in VASP (r²SCAN, HSE06), 2 runs (125 to 126 atoms): 873 to 1,254 s each on 32 vCPUs (AMD EPYC, Intel Xeon).", "single points of a free atom or molecule in VASP, in several spin states (r²SCAN, HSE06) (1 atoms): 47 s on 16 vCPUs (AMD EPYC)."]}